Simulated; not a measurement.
{"film": "amorphous In–Ga–Zn oxide (In:Ga:Zn = 5:1:3)", "defect": "one added H", "series": "Added H atoms in amorphous In–Ga–Zn oxide (In:Ga:Zn = 5:1:3), from site to site", "method": "Plane-wave PAW DFT in our DFT code, at the one k-point (¼, ¼, ¼) and at the film's own fixed lattice. r²SCAN found the structures, with the middle of a smooth cutoff at 330 eV in the searches and then at 540 eV. HSE06, DD-PBE0 and HISS are single points at those structures, at 510 eV. DD-PBE0 has 1/ε∞ = 0.255 of exact exchange, by the film's calculated ε∞, and HISS is a double range-separated hybrid. An even number of electrons was relaxed without spin, and then tested for a lower magnetic state in r²SCAN, but in the hybrids only at saddles with a narrow gap. \"HSE06, relaxed\" is no single point, but has each structure converged again in HSE06. At each charge DFT relaxed starting structures about the site, and for a full shell that stayed there a learned potential proposed more. The lowest form at the site was taken, which needn't be the lowest in the cell. Where hops were searched, it then settled, step by step, into any lower minimum that it reaches with its electrons kept, either over less than 0.2 eV or, if that minimum is no hop away, by a way no higher than its lowest hop. Values are for the settled form unless they say otherwise. H was searched throughout one sphere, of radius 3.5 Å about an O, so its forms lie at different places. At +1 it's a hydroxyl. At −1 it was searched as H⁻ on metal, and separately as a hydroxyl beside two electrons that metals trap within 4.2 Å of the H, and a level takes the lower of those in each method unless it says otherwise. That second search mostly began by drawing two metals together as the O between them made way. It had no learned potential, hops or settling, so how fast its form arises is unknown, and charge 0 wasn't started from it. A formation energy has the Fermi level at the conduction edge, counts O from ½O₂ and H from ½H₂ at rest, and has Kumagai and Oba's correction for a charge's images. A level (q/q′) is the Fermi level at which those charges tie. Levels are counted from the same method's conduction edge in the perfect cell, with its atoms at rest, so a negative one is in the gap and a positive one in the band. That edge is at Γ, from a 2×2×2 mesh. Electrons that spread over more than a quarter of the atoms are the band's, and give no value. Atoms' shares and charges, lengths and harmonic wavenumbers are r²SCAN's. A free energy adds the ideal gas and three modes for each atom that comes or goes, and no other change in the film's vibrations or edges. To see whether the glass itself had relaxed, each full shell's form was undone, with any missing O put back in the best of up to 25 holes. A form one hop away wasn't, and may include such a gain. It's the end of one of the lowest few hops, and others may end lower. In, Ga and Zn count as bonded to O within 2.65, 2.35 and 2.5 Å, and to H within 2.45, 2.2 and 2.25. A bond to O is broken or made if it passes that by 0.15 Å on both sides. Coordinates are in Å from the O, the vacant site, the H or the middle of two H.", "film's_making": "The film is modelled by 6 cubic, periodic and stoichiometric cells of 168 atoms, with no surface and no hydrogen of their own. A learned potential cooled each from a melt, at 10 K/ps from 1,900 to 700 K, at no pressure. 2 more of this film's cells were dropped for beginning to crystallise. r²SCAN relaxed the cells to zero pressure, though a cube keeps a shear stress of about 1 GPa, and aged them: it put a vacancy (neutral, and +2) or a proton at each O, or a hydride beside each metal atom, relaxed, undid that and relaxed again, and kept any form that was over 0.04 eV lower with no O–O or metal–metal bond. A wider search can still find lower ones. A sputtered or ALD film isn't made so, and its structure may differ.", "known_errors": "At 34 sites r²SCAN's search was repeated with twice the effort and another seed. Of their 60 forms, 49 kept their energy within 0.05 eV. Seven came out lower, by up to 0.4 eV (about 30% of r²SCAN's gap), and four higher, by up to 0.75. Forms in five compositions were relaxed again in cells eight times as large, in r²SCAN at the lower cutoff and with no new search. Some bare vacancies then gave their electrons to the band, and fell by 0.4 to 1.5 eV (30% of r²SCAN's gap or more), so the small cell can hold forms that a film wouldn't. They were all three neutral ones whose filled level lay within 0.3 eV of the conduction edge, three of 13 from there to 0.7, and seven of nine at +1 within 0.6, but none of 13 deeper forms. With electrons kept at the defect, 39 levels moved by 0.05 eV (root mean square; 4% of that gap), and 81 formation energies by 0.06, but 20 others, in which more than five atoms move over 0.5 Å, by 0.18 (15%). At the same structures, 16 r²SCAN levels differed in VASP by 0.04 eV, and 40 formation energies by 0.07 (root mean squares; 3 and 5% of the gap). From each method's conduction edge, 29 levels lay on average 0.57 eV higher in r²SCAN than in the RPA with G₀W₀'s edge, and 0.40 higher in HSE06 (19 and 14% of G₀W₀'s gap). DD-PBE0's and HISS's differed from the RPA's by 2 and 5% of it (root mean squares), though their gaps are 17% wider. Those tests were made before the hydroxyl was searched at −1. With about twice the starts its energy stayed within 0.05 eV at 17 of 24 sites, fell at six, by up to 0.3 eV (about 25% of r²SCAN's gap), and rose at one, by 0.4. A site then also starts from the whole cell's other minima, which lowered about one in eight, by a median of 0.3 eV and up to 1.2. Others may be missed by as much. In cells eight times as large, 20 forms with two electrons trapped beside one H were relaxed again too. Five of the nine whose filled level lay over r²SCAN's conduction edge or within 0.3 eV of it gave them to the band, but none of 11 deeper ones. With their electrons kept, their levels moved by 0.05 eV (root mean square; 3% of r²SCAN's gap). With the hydroxyl, 13 r²SCAN levels differed in VASP by 0.02 eV (2% of the gap), and 11 lay on average 0.57 eV over the RPA's, HSE06's 0.36 over, DD-PBE0's 0.04 under and HISS's 0.06 over (19, 12, 1 and 2% of G₀W₀'s gap). The correction for images puts its whole charge at the H, which by a model of two point charges lowers its level by about 0.02 eV.", "lab_check": "We found no measured thermodynamic level or formation energy of this defect in an amorphous film, so those and their trends with composition are unchecked. r²SCAN and HSE06 make H a shallow donor in crystalline ZnO, In₂O₃ and β-Ga₂O₃, as H or muonium is observed to be, while DD-PBE0 and HISS put its (+1/−1) level 0.3 eV under β-Ga₂O₃'s conduction edge. In dense amorphous InGaZnO₄ each method makes the lowest H⁺ stabler than the lowest H⁻ up to the conduction edge, in all eight cells, and in HSE06 no neutral atom was stable at any of 58 sites, as measured carriers and muons imply. A hydroxyl beside two trapped electrons, which was searched after that check, is stabler than the cell's lowest H⁺ at the edge in one of them in DD-PBE0 and HISS, and in none in r²SCAN or HSE06. With no bar set, H⁻'s filled level there (at the 50 or so sites where it stood out from the valence band) was on average 27% shallower in HSE06 than a measured state that grows with H but may be OH's, and 3 to 6% deeper in HISS and DD-PBE0. Five of hydrogen's harmonic wavenumbers in crystalline ZnO and In₂O₃ were 5.3% from measured ones in r²SCAN (root mean square, with the stretches' anharmonicity taken out), which just misses our bar of 5%. HSE06's gap of amorphous InGaZnO₄ is 21% under measured ones, and DD-PBE0's and HISS's are 8 to 9% over.", "cell": {"atoms": "In40 Ga8 Zn24 O96", "side_Å": 12.96, "film's_density_g/cm³": 6.31}, "site": "cell 3, site 114, an O that was chosen at random, apart from its cell's others", "cell's_gap_eV": {"r²SCAN": 0.97, "HSE06": 2.04, "DD-PBE0": 2.78, "HISS": 2.94, "HSE06, relaxed": 2.08}, "calculated_static_permittivity_in_the_correction": 14.3, "charges": [{"charge": "+1", "starting_structures": "55, of which 9 went to another place or bonding", "hydrogen_is": "a hydroxyl", "hydrogen": [{"nearest_O_Å": 0.983, "next_O_Å": 1.88, "between_those_O_Å": 2.72, "nearest_O's_metals": "In at 2.18 Å (6 O), In at 2.20 Å (5 O), Zn at 2.33 Å (5 O)", "Bader_charge_e": 0.6}], "from_the_chosen_site_Å": 1.58, "film's_change": {"furthest_move": "O by 0.63 Å", "move_over_0.5_Å": "1 O", "bonds_broken": "1 In–O and 1 Ga–O"}, "atoms_within_3.5_Å_xyz": "H 0.00 0.00 0.00; O -0.06 -0.34 -0.92; O -0.47 1.48 1.06; In -0.49 1.60 -1.86; In 1.67 -1.58 -1.39; Zn -1.41 -2.25 -0.90; In -2.58 1.12 0.83; In 1.34 2.51 0.88; O 2.28 -1.82 0.65; O 1.27 2.47 -1.27; O -1.53 -2.47 1.14; O 0.50 -0.30 3.12; O -2.53 1.60 -1.22; Zn -1.10 -1.44 2.71; Ga -0.45 1.29 2.96; O 2.90 1.20 1.20; O 0.29 -3.25 -0.95; O -2.20 0.22 2.69", "H's_wavenumbers_cm⁻¹": [3401, 960, 878], "formation_energy_eV": {"r²SCAN": -1.01, "HSE06": -0.9, "DD-PBE0": -0.58, "HISS": -0.62, "HSE06, relaxed": -0.85}, "of_which_the_images'_correction_in_r²SCAN_eV": 0.09, "to_add_for_a_free_energy_eV": {"for its H, against 0.05 bar of H₂": {"100 °C": 0.44}}}, {"charge": "0", "searched_without": "any start from the hydroxyl beside trapped electrons, which with one electron may be a form too, and the lowest", "starting_structures": "2, of which 2 gave electrons to the conduction band", "no_form": "r²SCAN found none here, and the hybrids weren't tried."}, {"charge": "−1", "searched_as": "H⁻ on metal", "starting_structures": "45, of which 9 went to another place or bonding and 10 gave electrons to the conduction band", "hydrogen_is": "H on metal", "hydrogen": [{"nearest_O_Å": 2.436, "its_metals": "Zn at 1.68 Å (4 O), In at 1.74 Å (4 O)", "Bader_charge_e": -0.4}], "from_the_chosen_site_Å": 3.43, "film's_change": {"furthest_move": "O by 1.12 Å", "move_over_0.5_Å": "1 O", "bonds_broken": "2 In–O"}, "atoms_within_3.5_Å_xyz": "H 0.00 0.00 0.00; Zn 1.37 -0.88 -0.39; In -0.82 1.09 1.07; O 0.15 -2.42 0.27; O -1.69 0.77 -1.60; Zn 0.08 1.60 -1.91; O 0.75 -0.24 -2.41; O 2.54 0.31 0.54; O 0.44 2.61 -0.28; O -2.13 -0.73 1.50; O 0.15 0.83 2.89; In -1.99 -2.43 0.22; In -1.23 -0.81 -2.92; Zn 0.78 -2.56 2.18", "H's_wavenumbers_cm⁻¹": [1974, 738, 633], "highest_filled_Kohn–Sham_level_with_over_8%_on_H,_where_near_or_over_the_valence_edge_eV": {"r²SCAN": -0.54, "HSE06": -1.42, "DD-PBE0": -2.14, "HISS": -2.19, "HSE06, relaxed": -1.56}, "formation_energy_eV": {"r²SCAN": 1.68, "HSE06": 1.54, "DD-PBE0": 1.22, "HISS": 1.15, "HSE06, relaxed": 1.5}, "of_which_the_images'_correction_in_r²SCAN_eV": 0.12, "a_lower_form_one_hop_away": {"hop": "H moves among the metals", "barrier_in_r²SCAN_eV": 0.52, "formation_energy_eV": {"r²SCAN": 1.51, "HSE06": 1.49, "DD-PBE0": 1.17, "HISS": 1.22, "HSE06, relaxed": 1.45}}, "to_add_for_a_free_energy_eV": {"for its H, against 0.05 bar of H₂": {"100 °C": 0.32, "250 °C": 0.44}}}, {"charge": "−1", "searched_as": "a hydroxyl beside two trapped electrons", "starting_structures": "100, of which 66 gave electrons to the conduction band, 8 went to another place or bonding and 3 trapped their charge elsewhere in the film", "hydrogen_is": "a hydroxyl", "hydrogen": [{"nearest_O_Å": 0.982, "next_O_Å": 1.91, "between_those_O_Å": 2.68, "nearest_O's_metals": "In at 2.24 Å (6 O), In at 2.31 Å (5 O), In at 2.33 Å (6 O)", "Bader_charge_e": 0.58}], "trapped_electrons": {"of_the_highest_filled_level": "In with 4 O has 26% (and gains 0.73 e), In with 5 O has 13% (and gains 0.32 e)", "closest_of_those_metals": "In–In at 2.82 Å, against 3.40 in the perfect film"}, "from_the_chosen_site_Å": 2.49, "film's_change": {"furthest_move": "O by 1.75 Å", "move_over_0.5_Å": "2 O", "bonds_broken": "1 In–O", "bonds_made": "2 In–O"}, "atoms_within_3.5_Å_xyz": "H 0.00 0.00 0.00; O 0.97 -0.04 -0.13; O -1.24 1.43 0.28; In 0.90 2.27 0.10; O -1.08 -0.69 -2.16; O -0.35 -0.50 2.46; In 0.83 -1.60 -1.85; In 1.58 -1.14 1.72; Ga -1.17 1.15 2.16; O 1.31 -2.63 0.20; In -1.28 1.40 -2.37; O 0.49 2.35 -2.02; Zn -1.94 -1.61 2.03; O 0.49 2.32 2.29; O -2.27 -2.60 0.44", "H's_wavenumbers_cm⁻¹": [3433, 976, 878], "trapped_electrons'_Kohn–Sham_level_eV": {"r²SCAN": -0.28, "HSE06": -0.83, "DD-PBE0": -1.52, "HISS": -1.33}, "formation_energy_eV": {"r²SCAN": 1.03, "HSE06": 0.94, "DD-PBE0": 0.63, "HISS": 0.81}, "of_which_the_images'_correction_in_r²SCAN_eV": 0.07, "to_add_for_a_free_energy_eV": {"for its H, against 0.05 bar of H₂": {"100 °C": 0.45}}, "relaxed_at_+1,_in_r²SCAN_at_the_lower_cutoff": {"over_the_form_given_at_+1_eV": 0.37, "film's_furthest_atom_from_its_first_place_Å": 0.35}}], "level_(+1/−1)_from_the_conduction_edge_eV": {"r²SCAN": 1.02, "HSE06": 0.92, "DD-PBE0": 0.61, "HISS": 0.72}, "that_level_with_each_form_at_−1_eV": {"searched as H⁻ on metal": {"r²SCAN": 1.35, "HSE06": 1.22, "DD-PBE0": 0.9, "HISS": 0.89, "HSE06, relaxed": 1.18}, "searched as a hydroxyl beside two trapped electrons": {"r²SCAN": 1.02, "HSE06": 0.92, "DD-PBE0": 0.61, "HISS": 0.72}}, "that_level_with_the_lower_forms_one_hop_away_eV": {"r²SCAN": 1.02, "HSE06": 0.92, "DD-PBE0": 0.61, "HISS": 0.72}, "stable_charge_at_the_conduction_edge,_before_any_hop": {"r²SCAN": "+1", "HSE06": "+1", "DD-PBE0": "+1", "HISS": "+1"}, "those_methods_agree_on_it": true, "notes": ["In the second form at −1, in r²SCAN, the highest filled level lies over the conduction edge or within 0.3 eV of it, so in a larger cell the band may take its electrons.", "In the second form at −1, relaxing in HSE06 led to another structure, with a move of 0.6 Å, so that has no value."], "note_on_the_runs": "A run of rough relaxations has up to four, with the time of all and the steps of the longest.", "run_times": ["rough r²SCAN relaxations of a search, in our DFT code, 31 runs (168 to 169 atoms): 62 to 555 s each on 8 vCPUs (AMD EPYC, Intel Xeon).", "relaxations with a learned potential, and not DFT, 2 runs (169 atoms): 7 s each on one shared H100.", "r²SCAN relaxation and single point, in our DFT code, 4 runs (168 to 169 atoms): 155 to 620 s each on 8 vCPUs (AMD EPYC, Intel Xeon).", "single points in HSE06, DD-PBE0, HISS, with the search for lower states, in our DFT code, 3 runs (168 to 169 atoms): 37 to 52 s each on one H200.", "HSE06 relaxation and single point, in our DFT code, 3 runs (168 to 169 atoms): 21 to 22 s each on one H200.", "r²SCAN force constants by finite differences, in our DFT code, 3 runs (169 atoms): 177 to 1,898 s each on 8 vCPUs (AMD EPYC, Intel Xeon).", "the molecule H₂ in each method, in our DFT code (2 atoms): 44 s on one H200.", "rough r²SCAN relaxations of a search, in our DFT code, 27 runs (168 to 169 atoms): 224 to 3,358 s each on 4 vCPUs (AMD EPYC, Intel Xeon).", "single points in HSE06, DD-PBE0, HISS, with the search for lower states, in our DFT code (169 atoms): 51 s on one H100.", "HSE06 relaxation and single point, in our DFT code (169 atoms): 32 s on one H100.", "single points in r²SCAN, HSE06, DD-PBE0, HISS, with the search for lower states, in our DFT code (168 atoms): 120 s on one H200.", "single points in HSE06, with the search for lower states, in our DFT code (168 atoms): 35 s on one H200."]}